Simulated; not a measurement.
{"formula": "Sr2EuSbO6", "space_group": "R-3", "property": "magnetic ground state among collinear orders", "method": {"name": "r²SCAN", "program": "dft", "known_error": "On compounds whose moments are Eu's in our tests, it told rightly whether a magnet has a net moment or is an antiferromagnet in 40 of 65, gave a net moment to 25 of the 51 antiferromagnets, and gave moments to all 6 that have no magnetic order. Its competing phases and elements may have used any of our builds. Put on one zero, their energies agreed within 0.13 meV per atom in nine of ten, but about one magnetic run in fifty ended in another state."}, "notes": ["The moments are spins alone, and a site's is that within a sphere whose radius is about 0.4 of its atom's shortest bond.", "The values with spin–orbit coupling rest on a further run, with no atom moved and the spins started along c. All the others leave it out.", "r²SCAN puts Eu's filled 4f levels too high, which narrows the gap of a compound of divalent Eu or closes it, and its volume can be 5% too small. It also binds trivalent Eu too weakly, by about 0.6 eV for each Eu atom beyond its usual error, in our test against measurement.", "Beside the open 4f shell of trivalent Ce, Eu or Yb, the gap in r²SCAN usually opens at the 4f levels, and was 4 to 8 times too narrow in our tests on five oxides."], "caution": "Some of these results are doubtful; see the notes after them.", "structure": {"cell": {"a": 5.95, "c": 14.165}, "sites": [["Sr", "6c", 0, 0, 0.2567], ["Eu", "3a", 0, 0, 0], ["Sb", "3b", 0, 0, 0.5], ["O", "18f", 0.0297, 0.4378, 0.2474]], "relaxed_in": "r²SCAN", "starting_structure": "a guess, made by putting other elements into a structure that a learned potential had relaxed, and scaling its cell"}, "values": {"magnetic_order": "ferromagnetic", "kind_of_order_is_decided_in_this_method": false, "net_moment_μB_per_formula_unit": 6.0, "magnetisation_T": 0.48, "site_moments_μB": {"Eu": 5.92}, "with_spin_orbit": {"sizes_of_spin_moments_μB": {"Eu": 5.89}, "net_spin_moment_μB_per_formula_unit": 5.98}, "without_it_on_the_same_k_points": {"sizes_of_spin_moments_μB": {"Eu": 5.92}, "net_spin_moment_μB_per_formula_unit": 6.0}, "list_of_orders": [{"order": "parallel spins", "energy_meV_per_magnetic_atom": 0}, {"order": "spins opposed in 1/3 of the Eu–Eu pairs at 5.84 Å", "energy_meV_per_magnetic_atom": 0.8}, {"order": "spins opposed in 2/3 of the Eu–Eu pairs at 5.84 Å", "energy_meV_per_magnetic_atom": 1.6}, {"order": "spins opposed in all of the Eu–Eu pairs at 5.84 Å", "energy_meV_per_magnetic_atom": 2.2}]}, "ground_state": {"method": "r²SCAN", "program": "dft", "energy_above_hull_meV_per_atom": 8}, "notes_on_the_results": {"notes": ["By their coarse meshes of k-points, the list's energies can be several meV off.", "The crystal lies 8 meV per atom above another structure of this formula, one built by analogy with a form of Sr₂SmSbO₆, in space group P2_1/c.", "Its Eu has a moment of about 6 μB, which marks it as trivalent, or nearly so. The real trivalent ion has no moment in its ground state, since its orbital moment, which is left out here, cancels its spin. r²SCAN also puts its one empty majority-spin 4f level at or just above the Fermi level, which closes any real gap or makes it far too narrow.", "The magnetic order is undecided, since the lowest states are too close to rank with confidence. One of them has opposed spins and no net moment, and the values are for another.", "This is the lowest state found from four collinear starts. The list's distances and energies, per Eu, are from rougher runs with fewer k-points, on the structure relaxed from parallel spins. With the full k-points, and relaxed only where that promised a gain, the best other state lies 0.8 meV per Eu higher. The gap depends on the order: in r²SCAN and on the same k-points, another state, with opposed spins and no net moment, has a gap that is 0.13 eV wider."]}}